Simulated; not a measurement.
{"formula": "AgAlS2", "space_group": "P3m1", "property": "elastic stiffness", "method": {"name": "r²SCAN, from the stresses under strains of about 1% with the atoms relaxed, at 0 K", "program": "dft", "known_error": "In our tests of r²SCAN on semiconductors and insulators without moments, the bulk modulus was typically 6% from the measured one (167 crystals), and the shear modulus 4%, mostly too high (57)."}, "notes": ["The constants are the independent ones, in Voigt's notation, with x along a and y in the plane of a and b.", "The first three moduli are a polycrystal's, as Hill's means of Reuss's and Voigt's bounds, and they give the sound speeds and the Debye temperature. The hydrostatic bulk modulus is a single crystal's, in the limit of zero pressure. The minimum conductivity is Cahill's estimate of what vibrations alone would carry in the same solid fully disordered, at high temperature, and isn't the crystal's.", "An elastically stable crystal can still have unstable vibrations.", "The remaining notes are on the crystal's structure and ground state.", "The measured crystal that matches it was made under high pressure, and may be only metastable at normal pressure.", "A real form can lie above another if it is made at high pressure or temperature. DFT can also misrank two forms, as r²SCAN puts rutile above anatase, and hcp Co above bcc.", "r²SCAN puts Cu's and Ag's filled d levels too high, so such a compound's gap is typically 0.6 to 1.1 eV too narrow, and can close."], "values": {"bulk_modulus_GPa": 84.0, "shear_modulus_GPa": 33.1, "young_modulus_GPa": 87.7, "poisson_ratio": 0.33, "elastically_stable": true, "elastic_constants_GPa": {"C11": 136, "C12": 53.7, "C13": 49.6, "C33": 185, "C44": 19.7, "C14": -0.4}, "density_g_per_cm3": 4.5, "hydrostatic_bulk_modulus_GPa": 83.4, "bulk_modulus_bounds_GPa": [83.4, 84.7], "shear_modulus_bounds_GPa": [29.8, 36.3], "universal_anisotropy_index": 1.1, "bulk_over_shear_modulus": 2.54, "young_moduli_along_x_y_z_GPa": [109, 109, 159], "linear_compressibilities_along_x_y_z_per_TPa": [4.5, 4.5, 3.0], "longitudinal_sound_speed_km_per_s": 5.34, "transverse_sound_speed_km_per_s": 2.71, "mean_sound_speed_km_per_s": 3.04, "debye_temperature_K": 343, "minimum_lattice_thermal_conductivity_W_per_m_K": 0.86}, "measured": ["Measured on AgAlS2 (chalcopyrite, I-42d): density 3.94 g/cm³."], "structure": {"cell": {"a": 3.518, "c": 6.852}, "sites": [["Ag", "1a", 0, 0, 0], ["Al", "1b", "1/3", "2/3", 0.4651], ["S", "1a", 0, 0, 0.6461], ["S", "1c", "2/3", "1/3", 0.2613]], "relaxed_in": "r²SCAN", "starting_structure": "a measured one from the Crystallography Open Database"}, "ground_state": {"method": "r²SCAN", "program": "dft", "energy_above_hull_meV_per_atom": 74, "magnetic_order": "none"}, "notes_on_the_results": {"notes": ["The remaining notes are on the crystal's structure and ground state.", "The crystal lies 74 meV per atom above another structure of this formula, a measured one (COD 1509153) in space group I-42d."]}, "run_times": {"this_property": ["r²SCAN relaxation in a fixed cell for the elastic constants, 5 runs (4 atoms, 320 k-points): from 9 s (2 steps) to 67 s (8 steps) on 4 vCPUs (Intel Xeon), summing to 4.1 min."]}}